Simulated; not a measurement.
{"formula": "C9H16O", "space_group": "P3_1", "property": "Bader charges", "method": {"name": "r²SCAN+rVV10, with Bader's analysis of the density", "program": "our DFT code", "known_error": "In our tests on over 100 crystals, our DFT code's and VASP's mean charges of an element differed by 0.01 e in the median, and by about 0.3 e at most, in perchlorates, where our DFT code's match a calculation with all the electrons."}, "notes": ["Sites are numbered by element in the order of the structure's list, and are given only where an element's atoms differ by 0.05 e or more.", "A Bader charge is not an oxidation state: in a salt it's usually smaller, and in an alloy it also counts how the atoms share the space.", "Our own script averages the atoms' charges, and gives any maximum of the density on a bond between two like atoms of a non-metal or metalloid to those atoms.", "The remaining notes are on the crystal's structure and ground state.", "In a crystal of molecules, the gap in r²SCAN+rVV10 was typically 35 to 45% narrower than by G₀W₀ in our tests."], "structure": {"cell": {"a": 10.27, "c": 6.343}, "sites": [["C", "3a", 0.0214, 0.4621, -0.0135], ["C", "3a", 0.1204, 0.4801, 0.4175], ["C", "3a", 0.1222, 0.36, 0.2725], ["C", "3a", 0.1384, 0.4149, 0.0457], ["C", "3a", 0.2309, 0.0594, 0.2072], ["C", "3a", 0.2881, 0.1508, 0.8411], ["C", "3a", 0.2984, 0.0456, 0], ["C", "3a", 0.4509, 0.0506, 0.04], ["C", "3a", 0.529, 0.4591, 0.5067], ["H", "3a", 0.0223, 0.2439, 0.658], ["H", "3a", 0.0765, 0.5697, 0.9039], ["H", "3a", 0.1287, 0.3272, 0.9381], ["H", "3a", 0.118, 0.0422, 0.181], ["H", "3a", 0.1199, 0.7988, 0.9752], ["H", "3a", 0.1472, 0.4722, 0.5815], ["H", "3a", 0.187, 0.597, 0.3654], ["H", "3a", 0.1702, 0.1196, 0.8186], ["H", "3a", 0.2523, 0.5101, 0.0252], ["H", "3a", 0.3007, 0.1717, 0.2741], ["H", "3a", 0.3346, 0.1503, 0.6874], ["H", "3a", 0.3475, 0.2665, 0.9002], ["H", "3a", 0.4102, 0.3806, 0.5436], ["H", "3a", 0.4413, 0.0594, 0.541], ["H", "3a", 0.5234, 0.1259, 0.1643], ["H", "3a", 0.6018, 0.3164, 0.5649], ["O", "3a", 0.5965, 0.3726, 0.4426]], "relaxed_in": "r²SCAN+rVV10", "starting_structure": "a measured one from the Crystallography Open Database"}, "values": {"mean_charges_e": {"C": 0.06, "H": 0.04, "O": -1.2}, "charges_of_unlike_sites_e": {"C1": -0.01, "C2": -0.03, "C3": 0.02, "C4": 0.01, "C5": -0.02, "C6": -0.03, "C7": 0.06, "C8": 0.0, "C9": 0.52, "H1": 0.0, "H2": 0.0, "H3": -0.01, "H4": 0.0, "H5": 0.0, "H6": 0.0, "H7": -0.01, "H8": -0.01, "H9": -0.01, "H10": 0.01, "H11": 0.01, "H12": 0.01, "H13": 0.0, "H14": 0.02, "H15": 0.02, "H16": 0.63}, "mean_basin_volumes_Å3": {"C": 8.1, "H": 6.4, "O": 15.5}}, "ground_state": {"method": "r²SCAN+rVV10", "program": "our DFT code", "energy_above_hull_meV_per_atom": 115, "magnetic_order": "none"}, "notes_on_the_results": {"notes": ["The remaining notes are on the crystal's structure and ground state.", "Its volume ends 8% smaller than in the measured structure from which it began. The calculation leaves out thermal and zero-point expansion."]}, "run_times": {"this_property": ["Our DFT code, r²SCAN+rVV10 single point with Bader charges (78 atoms, 72 k-points): 31 s on 16 vCPUs (AMD EPYC)."]}}